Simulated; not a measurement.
{"formula": "RbNa2VO4", "space_group": "I-42m", "property": "Bader charges", "method": {"name": "r²SCAN, with Bader's analysis of the density", "program": "our DFT code", "known_error": "In our tests on over 100 crystals, our DFT code's and VASP's mean charges of an element differed by 0.01 e in the median, and by about 0.3 e at most, in perchlorates, where our DFT code's match a calculation with all the electrons."}, "notes": ["A Bader charge is not an oxidation state: in a salt it's usually smaller, and in an alloy it also counts how the atoms share the space.", "Our own script averages the atoms' charges, and gives any maximum of the density on a bond between two like atoms of a non-metal or metalloid to those atoms.", "The remaining notes are on the crystal's structure and ground state.", "In a chromate or an alkali metal's vanadate, the gap in r²SCAN can be too wide, as four were by 15 to 23% in our tests."], "structure": {"cell": {"a": 5.791, "c": 7.457}, "sites": [["Rb", "2a", 0, 0, 0], ["Na", "4d", 0, 0.5, 0.25], ["V", "2b", 0, 0, 0.5], ["O", "8i", 0.1715, 0.1715, 0.3673]], "relaxed_in": "r²SCAN", "starting_structure": "a calculated one from the Alexandria database"}, "values": {"mean_charges_e": {"Rb": 0.84, "Na": 0.88, "V": 2.23, "O": -1.21}, "mean_basin_volumes_Å3": {"Rb": 24.7, "Na": 9.2, "V": 7.6, "O": 18.6}}, "ground_state": {"method": "r²SCAN", "program": "our DFT code", "energy_above_hull_meV_per_atom": 8, "magnetic_order": "none"}, "run_times": {"this_property": ["Our DFT code, r²SCAN single point with Bader charges (8 atoms, 7×7×7 k-mesh): 10 s on 4 vCPUs (Intel Xeon)."]}}